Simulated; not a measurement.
{"formula": "Y2O2(O2)", "space_group": "C2/m", "property": "infrared spectrum", "method": {"name": "r²SCAN, from the harmonic vibrations at Γ and the Born charges", "program": "dft", "known_error": "In our tests of r²SCAN on 200 measured infrared and Raman lines of 41 crystals, half of the frequencies were within 1.6% and nine in ten within 7%, soft ones worst, but no intensity was compared with a measurement."}, "notes": ["By symmetry, the optical modes are 6Ag + 3Bg, seen in Raman spectra alone; and 2Au + 4Bu, seen in infrared spectra alone.", "The lines are at their harmonic, transverse frequencies. Stability away from Γ wasn't calculated. Only some are described one by one, mostly the strongest. Intensities are areas, averaged over directions and for a mole of the formula as it's written. A relative one has the largest as 100, and is null where symmetry forbids the line. Brackets give the direction of the field that is absorbed. Only the main shares of the kinetic energy are given. A line with no motion named may still stretch bonds.", "The remaining notes are on the crystal's structure and ground state.", "The gap in r²SCAN is typically 20 to 30% too narrow, by our tests."], "structure": {"cell": {"a": 6.699, "b": 3.751, "c": 6.188, "beta": 96.78}, "sites": [["Y", "4i", 0.1875, 0, 0.2294], ["O", "4i", 0.1476, 0, 0.8546], ["O", "4i", 0.4104, 0, 0.5589]], "relaxed_in": "r²SCAN", "starting_structure": "a calculated one from the Open Quantum Materials Database"}, "values": {"infrared_active_lines": 6, "strongest_line_cm-1": 302, "its_intensity_km_per_mol": 1030, "total_intensity_km_per_mol": 3648, "highest_polar_longitudinal_frequency_cm-1": 595, "lines": [{"frequency_cm-1": 138, "symmetry": "Ag", "relative_intensity": null, "raman_active": true, "kinetic_energy": "Y 95%"}, {"frequency_cm-1": 241, "symmetry": "Bu (⊥ b)", "relative_intensity": 45, "raman_active": false, "kinetic_energy": "O 82%, Y 18%", "motion": "shifts O₂ groups"}, {"frequency_cm-1": 278, "symmetry": "Au (∥ b)", "relative_intensity": 52, "raman_active": false, "kinetic_energy": "O 82%, Y 18%", "motion": "shifts O₂ groups"}, {"frequency_cm-1": 302, "symmetry": "Bu (⊥ b)", "relative_intensity": 100, "raman_active": false, "kinetic_energy": "O 74%, Y 26%", "motion": "stretches Y–O"}, {"frequency_cm-1": 402, "symmetry": "Au (∥ b)", "relative_intensity": 66, "raman_active": false, "kinetic_energy": "O 91%", "motion": "stretches Y–O"}, {"frequency_cm-1": 421, "symmetry": "Bu (⊥ b)", "relative_intensity": 78, "raman_active": false, "kinetic_energy": "O 91%", "motion": "stretches Y–O"}, {"frequency_cm-1": 456, "symmetry": "Bu (⊥ b)", "relative_intensity": 15, "raman_active": false, "kinetic_energy": "O 99%"}, {"frequency_cm-1": 898, "symmetry": "Ag", "relative_intensity": null, "raman_active": true, "kinetic_energy": "O 100%", "motion": "stretches O–O"}], "all_absorbing_lines_cm-1": [241, 278, 302, 402, 421, 456], "their_relative_intensities": [45, 52, 100, 66, 78, 15]}, "ground_state": {"method": "r²SCAN", "program": "dft", "energy_above_hull_meV_per_atom": 1, "magnetic_order": "none"}, "notes_on_the_results": {"notes": ["The Born charges, as means over directions and each element's atoms, are 3.70 for Y and −1.85 for O."]}, "run_times": {"this_property": ["r²SCAN DFPT Γ-point phonons, permittivity and Born charges with their ground state (6 atoms, 120 k-points, 288-point k-mesh for the field's response in a reduced basis): 82 s on 16 vCPUs (Intel Xeon)."]}}